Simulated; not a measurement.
{"formula": "W3MoSe2S6", "space_group": "P3m1", "property": "second-order optical susceptibility", "method": {"name": "r²SCAN perturbation theory to third order, for the electrons at low frequency with the ions held, on the structure from r²SCAN+rVV10", "program": "The DFT code, with our own scripts for the figures over directions", "known_error": "In our tests on CdTe, ZnGeP₂, GaAs and ZnO, whose gaps in r²SCAN are under 1.5 eV, the largest entries were 1.2, 1.2, 1.35 and 3.2 times those measured with infrared light (ZnO's by Zu et al., arXiv:2304.14532), and a smaller entry was far rougher."}, "notes": ["The response has local fields but no excitons, and keeps r²SCAN's own gap, which is about 1.0 eV on its k-mesh, though a mesh can miss the band edges.", "d is half of χ⁽²⁾, in Voigt's notation with x along a and z along c. Symmetry, and Kleinman's at low frequency, gives the entries that aren't listed, and all change sign in the inverted crystal.", "A powder's d is Kurtz and Perry's root mean square over orientations, which ignores phase matching. The largest d is a size, without its sign.", "The values leave out spin–orbit coupling.", "The remaining notes are on the crystal's structure and ground state.", "With spin–orbit coupling a gap in r²SCAN+rVV10 is usually too narrow, so it needn't be nearer the real one than the gap without."], "caution": "The crystal's structure or ground state is in some doubt; see the notes after the results.", "structure": {"cell": {"a": 3.202, "c": 25.288}, "sites": [["W", "1a", 0, 0, 0], ["W", "1a", 0, 0, 0.4993], ["W", "1b", "1/3", "2/3", 0.7454], ["Mo", "1b", "1/3", "2/3", 0.2539], ["Se", "1b", "1/3", "2/3", 0.0673], ["Se", "1b", "1/3", "2/3", 0.9327], ["S", "1a", 0, 0, 0.1927], ["S", "1a", 0, 0, 0.315], ["S", "1a", 0, 0, 0.684], ["S", "1a", 0, 0, 0.8068], ["S", "1b", "1/3", "2/3", 0.438], ["S", "1b", "1/3", "2/3", 0.5607]], "relaxed_in": "r²SCAN+rVV10", "starting_structure": "a calculated one from the Alexandria database"}, "values": {"powder_d_pm_per_V": 2.44, "largest_d_with_pump_and_harmonic_polarised_alike_pm_per_V": 3.22, "light_polarised_for_that_d": "at θ = 52° from z and φ = −30° from x", "d_pm_per_V": {"d33": -2.06, "d31": -1.97, "d22": -0.99}, "refractive_indices_for_light_polarised": {"across c": 3.75, "along c": 2.408}, "miller_ratio_pm_per_V": 0.002}, "ground_state": {"method": "r²SCAN+rVV10", "program": "dft", "energy_above_hull_meV_per_atom": 26, "magnetic_order": "none"}, "notes_on_the_results": {"notes": ["Miller's ratio is the powder's d over the cube of the mean linear susceptibility. The run bounds its own numerical error at 0.01 pm/V in an entry of d.", "The remaining notes are on the crystal's structure and ground state.", "At its size, the gap in r²SCAN+rVV10 is typically 20 to 40% too narrow, by our tests, and can be under half the real one."]}, "run_times": {"this_property": ["r²SCAN DFPT Raman tensors and χ⁽²⁾ with their ground state (12 atoms, 49 k-points, 450-point k-mesh for the density and further k-points of its own for the field's response): 7.5 min on 16 vCPUs (Intel Xeon)."]}}